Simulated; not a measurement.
{"formula": "Li2Mn(AsO4)(CO3)", "space_group": "P2_1/m", "property": "orbital make-up of the electronic states", "method": {"name": "r²SCAN+U (U = 1.7 eV on Mn), with Löwdin's projections of the states", "program": "our DFT code", "known_error": "In our tests on eleven compounds of Cr to Ni, VASP's U, which acts on other orbitals than our DFT code's, gave the d states 1 to 9 points more of the valence edge, in one made the lowest empty state another band's, and moved the d states' centre up by up to 0.4 eV and the anion's p down by up to 0.6 in the five where those were compared, while another choice of orbitals often changes a share by 10 to 60% of itself."}, "notes": ["Our DFT code projects the states on free atoms' orbitals, made orthogonal by Löwdin's method, and our own script averages over energy, so counts and shares are approximate.", "A shell's centre is the mean energy of the middle 80% of its filled states, over all its element's atoms, and its marks are the means around their 10% and 90% points. Its count includes its share of the bonds, so a formally empty shell has one too.", "What a shell has below the lowest energy that is counted, as in the 2s bands of N, O and F, is left out, so its count can be short.", "Energies are from the valence-band top, and states are counted down to −12 eV, or −17 for As 4s. A shell may have gaps between its marks, so its centre is a mean and needn't be a level. Weight in a distant band can pull a mark far out, and the centre too.", "The U lowers the filled states of the shell that it acts on and raises the empty ones, so these figures depend on its size.", "The shares of the highest filled and the lowest empty state are means over any states that are degenerate with them. Those within 0.3 eV can differ, since a flatter band nearby can outweigh that state.", "The rest of the states lies in shells that aren't named, such as most elements' outer s, or in no orbital, as between the atoms. Most metals' empty p shells aren't projected on, so their neighbours' counts and shares take in part of that weight.", "The remaining notes are on the crystal's structure and ground state.", "In our tests on oxides, the gap in r²SCAN with a U missed measured ones by 0.5 eV on average, and was about as often too wide as too narrow.", "r²SCAN+U can choose the wrong magnetic order, or give one to a crystal that really has none."], "caution": "The crystal's structure or ground state is in some doubt; see the notes after the results.", "values": {"filled_shells": {"Mn 3d": {"electrons_per_atom": 4.9, "centre_eV": -3.75, "lower_mark_eV": -6.5, "upper_mark_eV": -1.3}, "C 2p": {"electrons_per_atom": 1.4, "centre_eV": -6.46, "lower_mark_eV": -7.2, "upper_mark_eV": -5.3}, "As 4s": {"electrons_per_atom": 0.5, "centre_eV": -9.66, "lower_mark_eV": -10.0, "upper_mark_eV": -7.6}, "As 4p": {"electrons_per_atom": 1.2, "centre_eV": -5.86, "lower_mark_eV": -6.9, "upper_mark_eV": -3.4}, "O 2p": {"electrons_per_atom": 4.9, "centre_eV": -3.64, "lower_mark_eV": -7.3, "upper_mark_eV": -1.5}}, "shares_within_0.3_eV_of_the_valence_band_top_percent": {"O 2p": 71, "Mn 3d": 26, "As 4p": 1, "the rest": 3}, "shares_within_0.3_eV_of_the_conduction_band_bottom_percent": {"Mn 3d": 54, "O 2p": 35, "As 4p": 2, "As 4s": 1, "the rest": 7}, "shares_of_the_highest_filled_state_percent": {"O 2p": 72, "Mn 3d": 25, "the rest": 3}, "shares_of_the_lowest_empty_state_percent": {"Mn 3d": 56, "O 2p": 32, "As 4p": 3, "As 4s": 2, "the rest": 8}}, "structure": {"cell": {"a": 5.138, "b": 6.374, "c": 8.578, "beta": 91.87}, "sites": [["Li", "4f", 0.2078, 0.0222, 0.2951], ["Mn", "2e", 0.7739, 0.25, 0.1595], ["C", "2e", 0.7096, 0.25, 0.4529], ["As", "2e", 0.2982, 0.25, 0.9296], ["O", "2e", 0.185, 0.25, 0.1108], ["O", "2e", 0.4993, 0.25, 0.369], ["O", "2e", 0.6295, 0.25, 0.9507], ["O", "2e", 0.7231, 0.25, 0.5996], ["O", "2e", 0.9269, 0.25, 0.3734], ["O", "4f", 0.1965, 0.0461, 0.8199]], "relaxed_in": "r²SCAN+U (U = 1.7 eV on Mn)", "starting_structure": "a calculated one from the Materials Project"}, "ground_state": {"method": "r²SCAN+U", "program": "our DFT code", "energy_above_hull_meV_per_atom": 39, "magnetic_order": "antiferromagnetic"}, "notes_on_the_results": {"notes": ["The remaining notes are on the crystal's structure and ground state.", "The electrons with a U may settle in several states, and this is the lowest that a search found in this cell."]}, "run_times": {"this_property": ["Our DFT code, r²SCAN+U single point with density of states (48 atoms, 36 k-points, 441-point k-mesh for the density of states, spin-polarised): 7.2 min on 16 vCPUs (Intel Xeon)."]}}